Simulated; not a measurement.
{"formula": "Ti2FeGa", "space_group": "P4/mmm", "property": "magnetic ground state among collinear orders", "method": {"name": "r²SCAN", "program": "dft", "known_error": "On metals of V to Ni other than oxides and halides in our tests, it told rightly whether a magnet has a net moment or is an antiferromagnet in 82 of 96, made strong magnets' net moments 14% too large on average, and gave moments to 13 of 22 that have no magnetic order. Its competing phases and elements may have used any of our builds. Put on one zero, their energies agreed within 0.13 meV per atom in nine of ten, but about one magnetic run in fifty ended in another state."}, "notes": ["The moments are spins alone, and a site's is that within a sphere whose radius is about 0.4 of its atom's shortest bond.", "r²SCAN puts the magnetic metals Cr, Fe and Co too low in energy beside many of their compounds, so one that has been made can seem unstable, most of all where that element is among its competing phases.", "Plain r²SCAN's moments in the antiferromagnetic metals that we tested were about right where the measured ones are large, but 1 to 2 μB too high where those are about 2 μB or less. Plain r²SCAN also gives moments, small or large, to many metals that have no magnetic order."], "caution": "Some of these results are doubtful; see the notes after them.", "values": {"magnetic_order": "antiferromagnetic", "kind_of_order_is_decided_in_this_method": true, "net_moment_μB_per_formula_unit": 0.0, "site_moments_μB": {"Ti": [0.52, -0.52], "Fe": [1.99, -1.99]}, "list_of_orders": [{"order": "the ground state's order (spins opposed in none of the Fe–Fe pairs at 3.10 Å, none at 4.39 Å and all at 6.07 Å)", "energy_meV_per_magnetic_atom": -14.7}, {"order": "spins opposed in none of the Fe–Fe pairs at 3.10 Å, none at 4.39 Å and half at 6.07 Å", "energy_meV_per_magnetic_atom": -7.2}, {"order": "parallel spins on Fe with Ti opposed", "energy_meV_per_magnetic_atom": 0}, {"order": "spins opposed in half of the Fe–Fe pairs at 3.10 Å, all at 4.39 Å and none at 6.07 Å", "energy_meV_per_magnetic_atom": 126}, {"order": "spins opposed in all of the Fe–Fe pairs at 3.10 Å, none at 4.39 Å and all at 6.07 Å", "energy_meV_per_magnetic_atom": 198}]}, "structure": {"cell": {"a": 3.1, "c": 6.088}, "sites": [["Ti", "2g", 0, 0, 0.2306], ["Fe", "1c", 0.5, 0.5, 0], ["Ga", "1d", 0.5, 0.5, 0.5]], "relaxed_in": "r²SCAN", "starting_structure": "a calculated one from the Alexandria database"}, "ground_state": {"method": "r²SCAN", "program": "dft", "energy_above_hull_meV_per_atom": 31}, "notes_on_the_results": {"notes": ["By their coarse meshes of k-points, the list's energies can be several meV off.", "Spins are parallel out to 4.38 Å, and opposed in all of the Fe–Fe pairs at 6.09 Å and in none at 6.20 Å. The spins form alternating (001) layers, 6.1 Å apart.", "This is the lowest state found from 14 collinear starts. The list's distances and energies, per Fe, are from rougher runs with fewer k-points, on the structure relaxed from parallel spins. With the two compared states relaxed and with the full k-points, this state lies 11.6 meV per Fe below the state whose large Fe spins are parallel. The list leaves out further states, from +134 up."]}}